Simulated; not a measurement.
{"formula": "C12H10CoN8", "space_group": "P-1", "property": "electric field gradients and quadrupole couplings", "method": {"name": "r²SCAN+rVV10", "program": "dft", "known_error": "In our tests on 74 crystals, none a known magnet or with a U, 83 quadrupole couplings lay typically 10% from the measured ones, but small ones can be far off, and in four salts with nearly degenerate d orbitals Fe's Mössbauer splittings were mostly 1.6 to 3 times too large."}, "notes": ["The gradients are for atoms at rest. Vzz is the tensor's principal value of largest size. A coupling is the size of eQVzz/h, for the isotope's tabulated quadrupole moment Q (Stone, IAEA, INDC(NDS)-0833, 2021). A site's number counts its element's sites in the structure's order.", "The gradients are those of the magnetic state, whose order, uneven filling of the orbitals or slight distortion can give a site a gradient or an asymmetry that the structure's symmetry forbids. Where it makes a site's atoms differ, the largest is given. An NQR line leaves out the hyperfine field of that order, which would split it.", "Our tests had no ²H, and no ¹⁴N in a molecule. Where water or a CH₃, NH₃ or NH₄ group turns, a measured coupling is an average, and can be far smaller.", "The remaining notes are on the crystal's structure and ground state.", "r²SCAN makes azides too stable beside N₂. So an azide can seem stable though the real one would release energy by giving off N₂.", "Without a U, the gap in r²SCAN+rVV10 of a compound with moments on an open d shell can be several times too narrow.", "r²SCAN+rVV10 can choose the wrong magnetic order, or give one to a crystal that really has none."], "structure": {"cell": {"a": 8.167, "b": 8.239, "c": 10.08, "alpha": 87.01, "beta": 68.85, "gamma": 77.9}, "sites": [["Co", "2i", 0.1903, 0.4844, 0.0243], ["C", "2i", 0.0092, 0.931, 0.6982], ["C", "2i", 0.0126, 0.3892, 0.3245], ["C", "2i", 0.0979, 0.1485, 0.1872], ["C", "2i", 0.094, 0.6824, 0.5574], ["C", "2i", 0.1081, 0.8454, 0.5707], ["C", "2i", 0.1982, 0.9133, 0.0121], ["C", "2i", 0.2131, 0.06, 0.0545], ["C", "2i", 0.3182, 0.8257, 0.8799], ["C", "2i", 0.3933, 0.598, 0.7297], ["C", "2i", 0.4466, 0.8997, 0.7768], ["C", "2i", 0.4534, 0.1797, 0.353], ["C", "2i", 0.4837, 0.3327, 0.3786], ["N", "2i", 0.0781, 0.3791, 0.9033], ["N", "2i", 0.1041, 0.3103, 0.1984], ["N", "2i", 0.1566, 0.3003, 0.7942], ["N", "2i", 0.2312, 0.2255, 0.6884], ["N", "2i", 0.271, 0.6038, 0.1601], ["N", "2i", 0.2978, 0.6711, 0.8578], ["N", "2i", 0.4151, 0.6343, 0.1181], ["N", "2i", 0.4431, 0.3315, 0.922], ["H", "2i", 0.0121, 0.0602, 0.7091], ["H", "2i", 0.0256, 0.5164, 0.3298], ["H", "2i", 0.0902, 0.8533, 0.0749], ["H", "2i", 0.1649, 0.6119, 0.4583], ["H", "2i", 0.1921, 0.9058, 0.4818], ["H", "2i", 0.319, 0.1212, 0.9895], ["H", "2i", 0.3557, 0.1237, 0.4351], ["H", "2i", 0.3722, 0.4759, 0.715], ["H", "2i", 0.4118, 0.3969, 0.4805], ["H", "2i", 0.4632, 0.0215, 0.7979]], "relaxed_in": "r²SCAN+rVV10", "starting_structure": "a measured one from the Crystallography Open Database"}, "values": {"sites": {"Co": {"Vzz_1e21_V_per_m2": 10.9, "asymmetry": 0.39, "Vzz_axis": "at 57° to its shortest bond (to N)", "isotope": "59Co", "quadrupole_coupling_size_MHz": 111, "highest_NQR_line_MHz": 23.4}, "C1": {"Vzz_1e21_V_per_m2": 3.0, "asymmetry": 0.14}, "C2": {"Vzz_1e21_V_per_m2": 3.2, "asymmetry": 0.76}, "C3": {"Vzz_1e21_V_per_m2": 2.76, "asymmetry": 0.77}, "C4": {"Vzz_1e21_V_per_m2": 2.87, "asymmetry": 0.08}, "C5": {"Vzz_1e21_V_per_m2": 3.8, "asymmetry": 0.13}, "C6": {"Vzz_1e21_V_per_m2": 3.01, "asymmetry": 0.48}, "C7": {"Vzz_1e21_V_per_m2": 3.06, "asymmetry": 0.5}, "C8": {"Vzz_1e21_V_per_m2": 2.64, "asymmetry": 0.79}, "C9": {"Vzz_1e21_V_per_m2": 2.99, "asymmetry": 0.77}, "C10": {"Vzz_1e21_V_per_m2": 2.96, "asymmetry": 0.18}, "C11": {"Vzz_1e21_V_per_m2": 3.88, "asymmetry": 0.06}, "C12": {"Vzz_1e21_V_per_m2": 2.91, "asymmetry": 0.12}, "N1": {"Vzz_1e21_V_per_m2": 6.55, "asymmetry": 0.17, "isotope": "14N", "quadrupole_coupling_size_MHz": 3.24, "highest_NQR_line_MHz": 2.57}, "N2": {"Vzz_1e21_V_per_m2": -6.91, "asymmetry": 0.12, "isotope": "14N", "quadrupole_coupling_size_MHz": 3.41, "highest_NQR_line_MHz": 2.66}, "N3": {"Vzz_1e21_V_per_m2": -0.82, "asymmetry": 0.4, "isotope": "14N", "quadrupole_coupling_size_MHz": 0.406, "highest_NQR_line_MHz": 0.345}, "N4": {"Vzz_1e21_V_per_m2": -2.26, "asymmetry": 0.06, "isotope": "14N", "quadrupole_coupling_size_MHz": 1.12, "highest_NQR_line_MHz": 0.854}, "N5": {"Vzz_1e21_V_per_m2": 4.27, "asymmetry": 0.32, "isotope": "14N", "quadrupole_coupling_size_MHz": 2.11, "highest_NQR_line_MHz": 1.75}, "N6": {"Vzz_1e21_V_per_m2": -6.98, "asymmetry": 0.11, "isotope": "14N", "quadrupole_coupling_size_MHz": 3.45, "highest_NQR_line_MHz": 2.68}, "N7": {"Vzz_1e21_V_per_m2": -0.93, "asymmetry": 0.49, "isotope": "14N", "quadrupole_coupling_size_MHz": 0.459, "highest_NQR_line_MHz": 0.401}, "N8": {"Vzz_1e21_V_per_m2": 4.06, "asymmetry": 0.41, "isotope": "14N", "quadrupole_coupling_size_MHz": 2.01, "highest_NQR_line_MHz": 1.71}, "H1": {"Vzz_1e21_V_per_m2": 2.85, "asymmetry": 0.07, "isotope": "2H", "quadrupole_coupling_size_MHz": 0.197, "highest_NQR_line_MHz": 0.151}, "H2": {"Vzz_1e21_V_per_m2": 2.8, "asymmetry": 0.07, "isotope": "2H", "quadrupole_coupling_size_MHz": 0.194, "highest_NQR_line_MHz": 0.149}, "H3": {"Vzz_1e21_V_per_m2": 2.89, "asymmetry": 0.07, "isotope": "2H", "quadrupole_coupling_size_MHz": 0.199, "highest_NQR_line_MHz": 0.153}, "H4": {"Vzz_1e21_V_per_m2": 2.84, "asymmetry": 0.06, "isotope": "2H", "quadrupole_coupling_size_MHz": 0.196, "highest_NQR_line_MHz": 0.15}, "H5": {"Vzz_1e21_V_per_m2": 2.89, "asymmetry": 0.04, "isotope": "2H", "quadrupole_coupling_size_MHz": 0.199, "highest_NQR_line_MHz": 0.152}, "H6": {"Vzz_1e21_V_per_m2": 2.74, "asymmetry": 0.07, "isotope": "2H", "quadrupole_coupling_size_MHz": 0.189, "highest_NQR_line_MHz": 0.145}, "H7": {"Vzz_1e21_V_per_m2": 2.88, "asymmetry": 0.04, "isotope": "2H", "quadrupole_coupling_size_MHz": 0.199, "highest_NQR_line_MHz": 0.151}, "H8": {"Vzz_1e21_V_per_m2": 2.84, "asymmetry": 0.08, "isotope": "2H", "quadrupole_coupling_size_MHz": 0.196, "highest_NQR_line_MHz": 0.151}, "H9": {"Vzz_1e21_V_per_m2": 2.91, "asymmetry": 0.05, "isotope": "2H", "quadrupole_coupling_size_MHz": 0.201, "highest_NQR_line_MHz": 0.153}, "H10": {"Vzz_1e21_V_per_m2": 2.86, "asymmetry": 0.08, "isotope": "2H", "quadrupole_coupling_size_MHz": 0.198, "highest_NQR_line_MHz": 0.152}}}, "ground_state": {"method": "r²SCAN+rVV10", "program": "dft", "energy_above_hull_meV_per_atom": 303, "magnetic_order": "antiferromagnetic"}, "notes_on_the_results": {"notes": ["By Löwdin's projections, Co's d orbitals hold 7.30 electrons, and dxy + dx²−y² − (dxz + dyz)/2 − dz² is +0.40, with z along the axis of Vzz. These counts move charge from anions to cations, so they compare only between sites with like neighbours, and to about 0.03 electron. A positive imbalance makes Vzz more positive, but uneven p orbitals, which aren't counted, often outweigh it."]}, "run_times": {"this_property": ["r²SCAN+rVV10 single point with electric field gradients (124 atoms, 40 k-points, spin-polarised): 30 min on 32 vCPUs (Intel Xeon).", "r²SCAN+rVV10 single point (124 atoms, 40 k-points, spin-polarised): 27 min on 32 vCPUs (Intel Xeon).", "Together these used 30 vCPU-hours."]}}